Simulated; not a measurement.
{"formula": "Cd3(BO3)2", "space_group": "P-1", "property": "orbital make-up of the electronic states", "method": {"name": "r²SCAN, with Löwdin's projections of the states", "program": "our DFT code", "known_error": "In our tests on 61 crystals, our DFT code and VASP agreed within 0.05 eV on a centre and 1 point on a share nine times in ten, but another choice of orbitals often changes a share by 10 to 60% of itself, and typically moves a centre by 0.1 eV, or by 0.3 for an early metal's d and 0.7 for a metal's p."}, "notes": ["Our DFT code projects the states on free atoms' orbitals, made orthogonal by Löwdin's method, and our own script averages over energy, so counts and shares are approximate.", "A shell's centre is the mean energy of the middle 80% of its filled states, over all its element's atoms, and its marks are the means around their 10% and 90% points. Its count includes its share of the bonds, so a formally empty shell has one too.", "What a shell has below the lowest energy that is counted, as in the 2s bands of N, O and F, is left out, so its count can be short.", "In our tests against measurement (in arXiv:1505.05245 and arXiv:2007.11150), r²SCAN put the d states of Zn and Cd 1.6 to 3.2 eV too high.", "Energies are from the valence-band top, and states are counted down to −12 eV, or −17 for Cd 4d. A shell may have gaps between its marks, so its centre is a mean and needn't be a level. Weight in a distant band can pull a mark far out, and the centre too.", "The shares of the highest filled and the lowest empty state are means over any states that are degenerate with them. Those within 0.3 eV can differ, since a flatter band nearby can outweigh that state.", "The remaining notes are on the crystal's structure and ground state.", "The gap of an oxide of Zn, Cd, In or tetravalent Sn in r²SCAN is often half the real one."], "caution": "Some of these results are doubtful; see the notes after them.", "values": {"filled_shells": {"Cd 4d": {"electrons_per_atom": 9.9, "centre_eV": -6.52, "lower_mark_eV": -7.3, "upper_mark_eV": -4.5}, "B 2p": {"electrons_per_atom": 1.0, "centre_eV": -4.58, "lower_mark_eV": -7.1, "upper_mark_eV": -2.7}, "O 2p": {"electrons_per_atom": 5.1, "centre_eV": -3.01, "lower_mark_eV": -6.7, "upper_mark_eV": -0.6}}, "shares_within_0.3_eV_of_the_valence_band_top_percent": {"O 2p": 90, "Cd 4d": 8, "the rest": 2}, "shares_within_0.3_eV_of_the_conduction_band_bottom_percent": {"O 2p": 6, "the rest": 94}, "shares_of_the_highest_filled_state_percent": {"O 2p": 90, "Cd 4d": 9, "the rest": 1}, "shares_of_the_lowest_empty_state_percent": {"O 2p": 3, "the rest": 97}}, "structure": {"cell": {"a": 6.132, "b": 6.172, "c": 7.45, "alpha": 76.35, "beta": 80.67, "gamma": 82.35}, "sites": [["Cd", "2i", 0.1253, 0.2394, 0.4984], ["Cd", "2i", 0.2292, 0.0644, 0.059], ["Cd", "2i", 0.3678, 0.5565, 0.7944], ["B", "2i", 0.1204, 0.5651, 0.1386], ["B", "2i", 0.4118, 0.832, 0.3728], ["O", "2i", 0.0376, 0.4703, 0.7055], ["O", "2i", 0.1086, 0.756, 0.9967], ["O", "2i", 0.1921, 0.9267, 0.3821], ["O", "2i", 0.2937, 0.4026, 0.1154], ["O", "2i", 0.4775, 0.1733, 0.8036], ["O", "2i", 0.4879, 0.2565, 0.4722]], "relaxed_in": "r²SCAN", "starting_structure": "a calculated one from the Materials Project"}, "ground_state": {"method": "r²SCAN", "program": "our DFT code", "energy_above_hull_meV_per_atom": 0, "magnetic_order": "none"}, "notes_on_the_results": {"notes": ["The rest of the states lies in shells that aren't named, such as most elements' outer s, or in no orbital, as between the atoms. At the conduction-band bottom it is so large that the named shells are a poor description. Most metals' empty p shells aren't projected on, so their neighbours' counts and shares take in part of that weight."]}, "run_times": {"this_property": ["Our DFT code, r²SCAN single point with density of states (22 atoms, 80 k-points, 720-point k-mesh for the density of states): 44 s on 16 vCPUs (AMD EPYC)."]}}